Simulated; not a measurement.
{"formula": "WMo", "space_group": "Pm-3m", "property": "plasma frequency and Fermi velocity", "method": {"name": "r²SCAN", "program": "The DFT code and BoltzTraP2 26.3.1", "known_error": "In our tests on 28 metals, its plasma frequencies missed the measured ones by 13% in the median and were mostly too high, most of all in the magnets Fe and FeSn, at 1.7 and 2.6 times the measured."}, "notes": ["BoltzTraP2 interpolated the bands from 3542 irreducible k-points. The sums over the Fermi surface are at 300 K, without spin–orbit coupling. The plasma frequency is Drude's, unscreened. All electrons are taken to have one mean free path λ, which isn't calculated. Correlations that make electrons heavier are left out."], "structure": {"cell": {"a": 3.159}, "sites": [["W", "1a", 0, 0, 0], ["Mo", "1b", 0.5, 0.5, 0.5]], "relaxed_in": "r²SCAN", "starting_structure": "a calculated one from the Open Quantum Materials Database"}, "values": {"plasma_frequency_eV": 7.28, "rms_fermi_velocity_1e5_m_per_s": 7.96, "resistivity_times_mean_free_path_1e-16_ohm_m2": 7.69}, "ground_state": {"method": "r²SCAN", "program": "dft", "energy_above_hull_meV_per_atom": 0, "magnetic_order": "none"}, "run_times": {"this_property": ["r²SCAN single point with band energies, 10 runs (2 atoms, 1,372 k-points): from 4 s (bands at 110 k-points) to 10 s (bands at 1,771 k-points) on 4 vCPUs (AMD EPYC), summing to 57 s.", "BoltzTraP2, band interpolation and Boltzmann transport, 4 runs (2 atoms): from 10 s (4 bands, 110 irreducible k-points) to 37 s (5 bands, 1,360 irreducible k-points) on 4 vCPUs (AMD EPYC), summing to 75 s.", "BoltzTraP2, band interpolation and Boltzmann transport (2 atoms, 5 bands, 3,542 irreducible k-points): 2.5 min on 32 vCPUs (Intel Xeon).", "Together these used 89 vCPU-minutes."]}}